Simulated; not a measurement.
{"formula": "KNaIn2Br8", "space_group": "I-4m2", "property": "electric field gradients and quadrupole couplings", "method": {"name": "r²SCAN+rVV10", "program": "dft", "known_error": "In our tests on 74 crystals, 83 quadrupole couplings of various elements lay typically 10% from the measured ones, and within 25% four times in five, though small ones can be far off."}, "notes": ["The gradients are for atoms at rest. Vzz is the tensor's principal value of largest size. A coupling is the size of eQVzz/h, for the isotope's tabulated quadrupole moment Q (Stone, IAEA, INDC(NDS)-0833, 2021). A site's number counts its element's sites in the structure's order.", "Spin–orbit coupling is left out, which can move the gradients at and beside In. In our tests it moved some heavy elements' by next to nothing, and Bi's in Bi₂Se₃ by over half.", "The remaining notes are on the crystal's structure and ground state.", "The gap of a halide in r²SCAN+rVV10 is typically 25 to 35% too narrow, by our tests."], "values": {"sites": {"K": {"Vzz_1e21_V_per_m2": 0.014, "asymmetry": 0.0, "isotope": "39K", "quadrupole_coupling_size_MHz": 0.02, "highest_NQR_line_MHz": 0.01}, "Na": {"Vzz_1e21_V_per_m2": -0.169, "asymmetry": 0.0, "isotope": "23Na", "quadrupole_coupling_size_MHz": 0.425, "highest_NQR_line_MHz": 0.213}, "In1": {"Vzz_1e21_V_per_m2": -1.85, "asymmetry": 0.0, "isotope": "115In", "quadrupole_coupling_size_MHz": 34.6, "highest_NQR_line_MHz": 5.77}, "In2": {"Vzz_1e21_V_per_m2": -5.04, "asymmetry": 0.0, "isotope": "115In", "quadrupole_coupling_size_MHz": 94.1, "highest_NQR_line_MHz": 15.7}, "Br1": {"Vzz_1e21_V_per_m2": 37.2, "asymmetry": 0.14, "Vzz_axis": "towards a neighbouring In", "isotope": "79Br", "quadrupole_coupling_size_MHz": 278, "highest_NQR_line_MHz": 139}, "Br2": {"Vzz_1e21_V_per_m2": 35.5, "asymmetry": 0.17, "Vzz_axis": "towards a neighbouring In", "isotope": "79Br", "quadrupole_coupling_size_MHz": 265, "highest_NQR_line_MHz": 133}}}, "structure": {"cell": {"a": 10.168, "c": 8.651}, "sites": [["K", "2a", 0, 0, 0], ["Na", "2c", 0, 0.5, 0.25], ["In", "2b", 0, 0, 0.5], ["In", "2d", 0, 0.5, 0.75], ["Br", "8i", 0.1955, 0, 0.6786], ["Br", "8i", 0.3129, 0, 0.0607]], "relaxed_in": "r²SCAN+rVV10", "starting_structure": "a calculated one from the Alexandria database"}, "ground_state": {"method": "r²SCAN+rVV10", "program": "dft", "energy_above_hull_meV_per_atom": 77, "magnetic_order": "none"}, "notes_on_the_results": {"notes": ["By Löwdin's projections, Br1's p orbital along the axis of Vzz holds 1.60 electrons, and the two across it 1.93 each on average; Br2's p orbital along the axis of Vzz holds 1.60 electrons, and the two across it 1.93 each on average. These counts move charge from anions to cations, so they compare only between sites with like neighbours, and to about 0.03 electron. In our tests such counts followed large changes of a gradient, but not always those of about 10%."]}, "run_times": {"this_property": ["r²SCAN+rVV10 single point with electric field gradients (12 atoms, 5×5×5 k-mesh): 56 s on 4 vCPUs (Intel Xeon).", "r²SCAN+rVV10 single point (12 atoms, 5×5×5 k-mesh): 50 s on 4 vCPUs (Intel Xeon).", "Together these used 7.1 vCPU-minutes."]}}